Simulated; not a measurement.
{"formula": "Li2MoO3(TeO3)", "space_group": "P2_1/c", "property": "an insulator's gap by GW with its levels iterated, and r²SCAN's screening held", "method": {"name": "evGW₀, starting from the crystal as relaxed in r²SCAN", "program": "VASP 6.6.1; our DFT code", "as_run": ["evGW₀, by VASP on top of our DFT code's G₀W₀, on the structure that r²SCAN relaxed in our DFT code, without spin–orbit coupling or phonons. The levels in G are iterated, while the orbitals and the screening stay r²SCAN's."], "by_quantity": ["band gap, least direct gap: evGW₀"], "in_general": "The quasiparticle levels are put back into the Green's function until they reproduce themselves, while the orbitals and the screening stay r²SCAN's. That suits s and p semiconductors, and fails where r²SCAN's bands are poor. Spin–orbit coupling and phonons are left out. On nine simple solids it missed measured gaps, with phonons' effect removed, by 0.1 eV on average and 0.4 at worst. Our DFT code calculates the first step and VASP the further cycles. Our own scripts extrapolate the first step in plane waves and k-points, add the cycles' change, and interpolate onto denser bands."}, "notes": ["evGW₀, by VASP on top of our DFT code's G₀W₀, on the structure that r²SCAN relaxed in our DFT code, without spin–orbit coupling or phonons. The levels in G are iterated, while the orbitals and the screening stay r²SCAN's."], "values": {"band_gap_by_evGW₀_in_eV": 5.55, "least_direct_gap_by_evGW₀_in_eV": 5.65}, "structure": {"cell": {"a": 5.378, "b": 13.071, "c": 8.437, "beta": 124.49}, "sites": [["Li", "4e", 0.0335, 0.0685, 0.2348], ["Li", "4e", 0.2606, 0.1458, 0.0169], ["Mo", "4e", 0.4736, 0.0892, 0.7545], ["Te", "4e", 0.1845, 0.7081, 0.9351], ["O", "4e", 0.1661, 0.055, 0.7675], ["O", "4e", 0.1943, 0.691, 0.71], ["O", "4e", 0.2179, 0.2495, 0.6908], ["O", "4e", 0.3025, 0.0209, 0.1627], ["O", "4e", 0.3107, 0.091, 0.5078], ["O", "4e", 0.3329, 0.6553, 0.4652]], "relaxed_in": "r²SCAN", "starting_structure": "a measured one from the Crystallography Open Database"}, "notes_on_the_results": {"notes": ["Band gap by evGW₀: 5.55 eV, indirect, from Γ to the zone-boundary point k = (0, 0, 0.5). The least direct gap is 5.65 eV, at Γ. Here k is in the reciprocal axes of the conventional cell.", "Between the two edge states r²SCAN gives a gap of 3.37 eV, one step of GW from it gives 5.21 and evGW₀ gives 5.55.", "One step keeps only the share Z of the correction, 0.77 at the top and 0.78 at the bottom, and iterating the levels restores part of the rest.", "Convergence: the first step is our DFT code's, extrapolated in its k-mesh and basis, with a remainder that is fitted to higher cutoffs in small cells. What the cycles add to it is VASP's, on 4 k-points with the screening cut off at 100 eV. The numerical error is about ±0.09 eV, its largest part from the first step's extrapolations.", "Spin–orbit coupling narrows r²SCAN's gap by 0.02 eV, which isn't included."], "on_the_method": {"caveats": ["The numerical error is about ±0.09 eV, its largest part from the first step's extrapolations."], "uncertainty_of_the_calculation": {"band gap": "0.09 eV"}}}, "run_times": {"this_calculation": ["Our DFT code, G₀W₀@r²SCAN quasiparticle energies with their ground state, 3 runs (40 atoms): from 90 s (8 k-points, 1,254 bands, 100 eV screening cutoff) to 3.5 min (12 k-points, 1,254 bands, 100 eV screening cutoff) on 16 vCPUs (Intel Xeon), summing to 7.6 min.", "Our DFT code, G₀W₀@r²SCAN quasiparticle energies with their ground state, 2 runs (40 atoms, 2 k-points): 46 s (1,254 bands, 100 eV screening cutoff) and 99 s (1,338 bands, 105 eV screening cutoff) on 4 vCPUs (Intel Xeon).", "Our DFT code, G₀W₀@r²SCAN quasiparticle energies with their ground state (40 atoms, 2 k-points, 4,798 bands, 260 eV screening cutoff): 1.7 min on 60 vCPUs (Intel Xeon).", "Our DFT code, r²SCAN single point with band energies (40 atoms, 20 k-points, bands at 6 k-points): 16 s on 16 vCPUs (Intel Xeon).", "Our DFT code, r²SCAN single point with band energies, 2 runs (40 atoms, 20 k-points, bands at 1 k-point): 24 to 26 s each on 4 vCPUs (Intel Xeon).", "Our DFT code, r²SCAN+SOC single point with band energies (40 atoms, 20 k-points, with a search for the band edges over many further k-points): 30 s on 16 vCPUs (AMD EPYC)."]}}